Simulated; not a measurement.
{"material": "I4/mmm NbPd₃(112) on P6/mmm YGa₂(0001)", "family": "joints between two conductors", "design": {"substrate": "YGa2", "film": "NbPd3", "fit": 1}, "method": "One abrupt interface between two stoichiometric slabs in vacuum, at 0 K, with the film strained to the substrate. Indices are on the axes of each space group's standard setting. Each crystal was relaxed beforehand in r²SCAN+rVV10 in VASP. The learned potential PET-MAD ranked its faces and endings, and with D3 chose the arrangement, and but for magnetic metals and some other magnets set the film's thinning and inner displacements and each slab's far face, which DFT holds as they are. r²SCAN+rVV10 in our DFT code (PAW, 480 eV, dipole correction) relaxed up to 6 Å on each side of the interface, and the same atoms of each slab alone, for up to three pairs of endings. The values are those of the pair with the highest work of separation less the cost of its two cuts, which is the potential's less what the bare slabs gain in DFT.", "check_against_measurements": {"summary": "The works were compared with published values for 30 pairs. The 6 pairs of solid elements, whose values rest on estimated surface energies, were 0.27 J/m² off (root mean square), but the 24 of a metal on a carbide, nitride or boride, mostly measured as liquid drops and then raised by 28% (the median by which the solid metals' calculated surface energies exceed their liquids' measured surface tensions), were 1.3 J/m² too high on average, and their differences hardly beat predicting none (1.15 against 1.26 J/m²). The work functions of 41 faces, nearly all of elements, were 0.31 eV off, and 0.11 eV too low on average. Works between other compounds, and the distance, are unchecked. About a fifth of the library was added after this comparison: most of its magnets, ordered alloys and semimetals, every crystal of over 24 atoms, and those with Pr, Nd or a noble gas.", "properties": {"work of separation": {"bar": "missed, with an error in a change of 1.18 J/m², against a bar of 0.45 and 1.44 for predicting no change", "least_change_taken_as_resolved": "1.45 J/m²"}, "contact potential": {"bar": "missed, with an error in a change of 0.41 eV, against a bar of 0.30 and 0.82 for predicting no change", "least_change_taken_as_resolved": "0.45 eV"}}}, "warnings": ["Nothing tests how far the two crystals would react in time, or whether this interface could be grown. Other faces, endings or oxygen contents can give very different values."], "substrate": {"formula": "YGa2", "space_group": "P6/mmm", "lattice_lengths_A": [4.164, 4.164, 4.111], "face": "(0001)", "cells_in_the_ending": 1, "outer_planes_before_relaxing": "Ga₂, Y at 2.1 Å", "on_the_relaxed_bare_face": "each element's outermost atom lies at a depth of 0.0 Å for Ga and 1.8 Å for Y", "bare_work_function_eV": 4.36}, "film": {"formula": "NbPd3", "space_group": "I4/mmm", "lattice_lengths_A": [3.896, 3.896, 7.995], "face": "(112)", "cells_in_the_ending": 1, "outer_planes_before_relaxing": "NbPd₃, NbPd₃ at 2.3 Å", "on_the_relaxed_bare_face": "each element's outermost atom lies at a depth of 0.0 Å for Pd and 0.2 Å for Nb", "note": "The lattice lengths are the unstrained crystal's, and the bare levels the strained film's.", "bare_work_function_eV": 4.95}, "fit": "4 cells of NbPd₃(112) on 7 of YGa₂(0001), with [02-1] along [5-4-10], in 105.1 Å² and 159 atoms; the film is strained by +0.0% and −1.8% in the plane and +0.8% along its normal", "values": {"work_of_separation_J_per_m2": 3.15, "shortest_distance_across_A": 2.43, "contact_potential_eV": 0.59}, "standard_errors": {"contact_potential_eV": 0.33, "shortest_distance_across_A": 0.12}, "definitions": {"work_of_separation_J_per_m2": "The energy to part the interface into two relaxed slabs, with the film still strained.", "shortest_distance_across_A": "The shortest distance between an atom of the substrate and one of the film.", "contact_potential_eV": "The film's work function less the substrate's, on the bare faces that join.", "standard_errors": "Rough allowances for tied endings, a field in a slab, charge in r²SCAN's bands or a semimetal's gap on the k-mesh. They aren't statistical, and leave out the method's own error."}, "search": ["the learned potential PET-MAD, with D3's dispersion, relaxed 32 placings of 2 pairs of endings, and has a work of separation of 3.21 J/m² for this one", "YGa₂ ends, before relaxing and in one cell of its face, in Ga₂, Y at 2.1 Å", "NbPd₃ ends, before relaxing and in one cell of its face, in NbPd₃, NbPd₃ at 2.3 Å"], "other_endings": ["in the same DFT with YGa₂ ending in Y, Ga₂ at 2.1 Å, which ranks 0.00 J/m² behind: contact potential +1.25 eV and work of separation 3.14 J/m², with a bare work function of 3.69 eV for YGa₂ and Pd–Y nearest across (its joined cell's furthest atom, of Ga, moved 0.22 Å)", "another pair of endings ties with the first, in this ranking or in the potential's alone, so its values could have come first"], "bonding": "shortest distance across 2.43 Å (Pd–Ga, the film's atom first); contacts within 1.17 times their covalent radii and 0.7 Å of both atoms' shortest: Pd–Ga 22.8 per nm² at 2.43–2.94 Å, Nb–Ga 9.5 per nm² at 2.71–3.19 Å", "structure": {"cell_A": [[-2.082, 10.818, 0.0], [-8.328, -7.212, 0.0], [0.0, 0.0, 38.4]], "symbols": "Y Ga Ga Y Ga Ga Y Ga Ga Y Ga Ga Y Ga Ga Y Ga Ga Y Ga Ga Y Ga Ga Y Ga Ga Y Ga Ga Y Ga Ga Y Ga Ga Y Ga Ga Y Ga Ga Y Ga Ga Y Ga Ga Y Ga Ga Y Ga Ga Y Ga Ga Y Ga Ga Y Ga Ga Nb Pd Pd Pd Nb Pd Pd Pd Nb Pd Pd Pd Nb Pd Pd Pd Nb Pd Pd Pd Nb Pd Pd Pd Nb Pd Pd Pd Nb Pd Pd Pd Nb Pd Pd Pd Nb Pd Pd Pd Nb Pd Pd Pd Nb Pd Pd Pd Nb Pd Pd Pd Nb Pd Pd Pd Nb Pd Pd Pd Nb Pd Pd Pd Nb Pd Pd Pd Nb Pd Pd Pd Nb Pd Pd Pd Nb Pd Pd Pd Nb Pd Pd Pd Nb Pd Pd Pd Nb Pd Pd Pd Nb Pd Pd Pd", "substrate_atoms": 63, "positions_from_the_learned_potential_A": [[-6.25, -3.61, 7.36], [-6.25, -1.21, 9.27], [-4.17, -2.41, 9.26], [-6.25, -3.61, 11.32], [-6.25, -1.2, 13.2], [-4.18, -2.39, 13.43], [-6.27, -3.59, 15.44], [-6.24, -1.23, 17.35], [-4.04, -2.24, 17.4], [-8.34, -0.0, 7.36], [-8.33, 2.4, 9.27], [-6.25, 1.2, 9.26], [-8.33, -0.0, 11.32], [-8.32, 2.4, 13.21], [-6.24, 1.2, 13.44], [-8.19, -0.13, 15.38], [-8.36, 2.21, 17.35], [-6.18, 1.19, 17.38], [-4.17, -0.0, 7.36], [-4.17, 2.4, 9.27], [-2.08, 1.2, 9.26], [-4.16, -0.0, 11.32], [-4.17, 2.41, 13.25], [-2.09, 1.22, 13.44], [-4.16, 0.02, 15.44], [-4.11, 2.46, 17.43], [-2.01, 1.23, 17.28], [-6.25, 3.6, 7.36], [-6.25, 6.01, 9.27], [-4.17, 4.81, 9.26], [-6.25, 3.6, 11.32], [-6.25, 6.01, 13.25], [-4.16, 4.8, 13.44], [-6.27, 3.58, 15.42], [-6.39, 6.15, 17.43], [-4.32, 4.89, 17.31], [-0.01, -0.0, 7.36], [-8.33, -4.81, 9.27], [-8.33, 4.81, 9.26], [-2.08, 10.81, 11.32], [-8.33, -4.81, 13.22], [-8.32, 4.82, 13.4], [-8.31, -7.08, 15.34], [-8.24, -4.82, 17.33], [-8.31, 4.65, 17.33], [-2.09, 3.6, 7.36], [-2.08, 6.01, 9.27], [-8.33, -2.41, 9.26], [-2.08, 3.6, 11.32], [-2.08, 6.0, 13.21], [-8.33, -2.42, 13.44], [-2.06, 3.65, 15.48], [-2.21, 6.1, 17.36], [-8.43, -2.39, 17.54], [-4.17, 7.21, 7.36], [-2.08, -1.21, 9.27], [-2.08, 8.41, 9.26], [-4.16, 7.21, 11.32], [-2.08, -1.2, 13.23], [-2.07, 8.4, 13.6], [-4.32, 7.16, 15.38], [-1.87, -1.17, 17.28], [-2.06, 8.37, 16.63], [-5.07, 7.7, 30.8], [-2.46, 6.82, 31.04], [-7.14, 5.94, 30.97], [-4.53, 5.04, 30.97], [-6.08, -3.64, 28.79], [-5.58, 6.24, 28.7], [-3.48, 8.06, 28.68], [-4.01, -1.85, 28.68], [-2.43, -1.51, 26.42], [-5.04, -0.61, 26.42], [-4.51, -3.32, 26.42], [-4.0, 6.6, 26.42], [-5.54, -2.04, 24.19], [-5.0, 7.86, 24.15], [-4.49, 5.16, 24.16], [-7.09, 6.06, 24.15], [-5.51, 6.37, 21.83], [-6.04, -3.49, 21.93], [-3.97, -1.71, 21.92], [-3.45, 8.19, 21.85], [-4.96, -0.42, 19.67], [-2.45, -1.36, 19.65], [-3.91, 6.74, 19.46], [-4.51, -3.2, 19.68], [-6.63, 3.19, 30.8], [-4.02, 2.31, 31.04], [-8.7, 1.44, 30.97], [-6.09, 0.53, 30.97], [-9.73, 2.67, 28.79], [-7.14, 1.73, 28.7], [-5.04, 3.55, 28.68], [-7.65, 4.46, 28.68], [-6.08, 4.8, 26.42], [-6.6, -5.12, 26.42], [-8.16, 2.99, 26.42], [-5.56, 2.09, 26.42], [-9.17, 4.26, 24.16], [-6.58, 3.35, 24.16], [-6.05, 0.66, 24.15], [-8.66, 1.57, 24.14], [-7.1, 1.88, 21.82], [-9.71, 2.82, 21.81], [-7.6, 4.6, 21.89], [-4.99, 3.7, 21.9], [-6.54, -4.9, 19.71], [-5.98, 4.94, 19.57], [-5.5, 2.25, 19.65], [-8.16, 3.23, 19.6], [-1.42, 1.39, 30.8], [-9.23, 4.12, 31.04], [-3.49, -0.37, 30.97], [-2.97, 9.55, 30.97], [-4.52, 0.86, 28.79], [-1.93, -0.07, 28.7], [-8.17, -5.46, 28.68], [-2.45, 2.65, 28.68], [-0.87, 2.99, 26.42], [-3.47, 3.89, 26.42], [-2.95, 1.19, 26.42], [-0.35, 0.29, 26.42], [-3.97, 2.46, 24.19], [-1.36, 1.55, 24.16], [-2.92, 9.67, 24.13], [-3.45, -0.25, 24.16], [-1.87, 0.08, 21.84], [-4.47, 1.02, 21.91], [-2.37, 2.8, 21.92], [-8.13, -5.33, 21.86], [-3.36, 4.06, 19.74], [-0.83, 3.19, 19.57], [-0.34, 0.44, 19.46], [-2.94, 1.37, 19.63], [-8.19, -1.32, 30.8], [-5.58, -2.19, 31.04], [-1.93, 4.14, 30.97], [-7.65, -3.97, 30.97], [-2.96, 5.37, 28.79], [-8.7, -2.77, 28.7], [-6.61, -0.96, 28.68], [-9.21, -0.05, 28.68], [-7.64, 0.29, 26.42], [-1.91, 8.4, 26.42], [-1.39, 5.7, 26.42], [-7.12, -2.42, 26.42], [-2.41, 6.98, 24.18], [-8.13, -1.14, 24.15], [-7.61, -3.86, 24.16], [-1.89, 4.26, 24.16], [-8.63, -2.62, 21.88], [-2.91, 5.53, 21.9], [-9.15, 0.12, 21.88], [-6.56, -0.78, 21.88], [-1.89, 8.57, 19.56], [-7.62, 0.52, 19.47], [-7.02, -2.24, 19.65], [-1.33, 5.88, 19.69]], "relaxed_positions_A": [[-6.25, -3.61, 7.36], [-6.25, -1.21, 9.27], [-4.17, -2.41, 9.26], [-6.25, -3.61, 11.32], [-6.24, -1.21, 13.23], [-4.18, -2.4, 13.42], [-6.25, -3.59, 15.45], [-6.25, -1.23, 17.37], [-4.05, -2.23, 17.41], [-8.34, -0.0, 7.36], [-8.33, 2.4, 9.27], [-6.25, 1.2, 9.26], [-8.33, -0.0, 11.32], [-8.32, 2.4, 13.23], [-6.24, 1.19, 13.44], [-8.21, -0.13, 15.4], [-8.37, 2.21, 17.38], [-6.18, 1.19, 17.39], [-4.17, -0.0, 7.36], [-4.17, 2.4, 9.27], [-2.08, 1.2, 9.26], [-4.16, -0.0, 11.32], [-4.17, 2.4, 13.26], [-2.09, 1.21, 13.43], [-4.15, 0.02, 15.44], [-4.1, 2.46, 17.46], [-2.0, 1.24, 17.31], [-6.25, 3.6, 7.36], [-6.25, 6.01, 9.27], [-4.17, 4.81, 9.26], [-6.25, 3.6, 11.32], [-6.25, 6.01, 13.28], [-4.17, 4.79, 13.45], [-6.26, 3.57, 15.43], [-6.37, 6.14, 17.47], [-4.28, 4.89, 17.32], [-0.01, -0.0, 7.36], [-8.33, -4.81, 9.27], [-8.33, 4.81, 9.26], [-2.08, 10.81, 11.32], [-8.33, -4.81, 13.25], [-8.32, 4.81, 13.39], [-8.31, -7.09, 15.34], [-8.23, -4.82, 17.33], [-8.31, 4.66, 17.35], [-2.09, 3.6, 7.36], [-2.08, 6.01, 9.27], [-8.33, -2.41, 9.26], [-2.08, 3.6, 11.32], [-2.08, 6.0, 13.21], [-8.33, -2.42, 13.44], [-2.06, 3.63, 15.46], [-2.2, 6.09, 17.35], [-8.44, -2.4, 17.55], [-4.17, 7.21, 7.36], [-2.08, -1.21, 9.27], [-2.08, 8.41, 9.26], [-4.16, 7.21, 11.32], [-2.08, -1.2, 13.22], [-2.08, 8.4, 13.58], [-4.31, 7.16, 15.38], [-1.88, -1.16, 17.3], [-2.07, 8.38, 16.65], [-5.06, 7.7, 30.84], [-2.45, 6.83, 31.07], [-7.12, 5.95, 31.01], [-4.52, 5.05, 31.01], [-6.07, -3.64, 28.82], [-5.56, 6.25, 28.74], [-3.47, 8.07, 28.72], [-4.0, -1.85, 28.72], [-2.42, -1.51, 26.45], [-5.02, -0.61, 26.45], [-4.5, -3.31, 26.46], [-3.98, 6.61, 26.46], [-5.52, -2.04, 24.21], [-4.99, 7.86, 24.18], [-4.48, 5.15, 24.18], [-7.08, 6.06, 24.18], [-5.5, 6.37, 21.86], [-6.03, -3.49, 21.96], [-3.96, -1.71, 21.93], [-3.43, 8.18, 21.86], [-4.95, -0.42, 19.69], [-2.44, -1.37, 19.66], [-3.93, 6.71, 19.46], [-4.48, -3.22, 19.7], [-6.62, 3.2, 30.84], [-4.01, 2.32, 31.07], [-8.68, 1.44, 31.01], [-6.08, 0.54, 31.01], [-9.71, 2.67, 28.82], [-7.12, 1.74, 28.74], [-5.03, 3.56, 28.72], [-7.64, 4.46, 28.72], [-6.06, 4.8, 26.45], [-6.58, -5.12, 26.45], [-8.14, 3.0, 26.46], [-5.54, 2.1, 26.46], [-9.16, 4.25, 24.19], [-6.57, 3.35, 24.18], [-6.05, 0.65, 24.18], [-8.65, 1.56, 24.16], [-7.1, 1.87, 21.85], [-9.7, 2.81, 21.84], [-7.59, 4.59, 21.9], [-4.98, 3.7, 21.91], [-6.54, -4.9, 19.73], [-5.97, 4.9, 19.61], [-5.5, 2.23, 19.66], [-8.14, 3.21, 19.61], [-1.41, 1.39, 30.84], [-9.21, 4.12, 31.07], [-3.48, -0.36, 31.01], [-2.96, 9.56, 31.01], [-4.51, 0.87, 28.82], [-1.92, -0.06, 28.74], [-8.15, -5.46, 28.72], [-2.43, 2.66, 28.72], [-0.86, 3.0, 26.45], [-3.46, 3.9, 26.45], [-2.94, 1.19, 26.46], [-0.34, 0.3, 26.46], [-3.96, 2.45, 24.22], [-1.35, 1.54, 24.19], [-2.92, 9.66, 24.16], [-3.43, -0.25, 24.19], [-1.86, 0.07, 21.87], [-4.46, 1.01, 21.94], [-2.38, 2.79, 21.93], [-8.12, -5.33, 21.89], [-3.35, 4.04, 19.75], [-0.82, 3.19, 19.59], [-0.34, 0.42, 19.48], [-2.92, 1.34, 19.64], [-8.18, -1.31, 30.84], [-5.57, -2.19, 31.07], [-1.92, 4.15, 31.01], [-7.64, -3.97, 31.01], [-2.95, 5.38, 28.82], [-8.69, -2.77, 28.74], [-6.59, -0.95, 28.72], [-9.2, -0.04, 28.72], [-7.62, 0.29, 26.45], [-1.9, 8.41, 26.45], [-1.38, 5.7, 26.46], [-7.11, -2.41, 26.46], [-2.4, 6.97, 24.2], [-8.12, -1.15, 24.18], [-7.61, -3.86, 24.19], [-1.88, 4.26, 24.19], [-8.62, -2.62, 21.91], [-2.91, 5.53, 21.92], [-9.15, 0.12, 21.89], [-6.55, -0.78, 21.89], [-1.89, 8.55, 19.57], [-7.62, 0.49, 19.49], [-7.02, -2.26, 19.66], [-1.32, 5.86, 19.68]], "largest_force_eV_per_A": 0.062}, "run_times": ["structure search with the learned potential PET-MAD and D3 (159 atoms): 186 s on 16 vCPUs (Intel Xeon).", "r²SCAN+rVV10 relaxation of a slab in our DFT code, 3 runs (96 to 159 atoms): 80 to 848 s each on 16 vCPUs (Intel Xeon).", "r²SCAN+rVV10 single point of a slab in our DFT code, 2 runs (159 atoms): 442 to 474 s each on 60 vCPUs (AMD EPYC, Intel Xeon).", "r²SCAN+rVV10 relaxation of a slab in our DFT code, 2 runs (63 atoms): 238 to 312 s each on 16 vCPUs (Intel Xeon).", "r²SCAN+rVV10 single point of a slab in our DFT code, 2 runs (63 atoms): 329 to 431 s each on 16 vCPUs (Intel Xeon).", "r²SCAN+rVV10 single point of a slab in our DFT code (96 atoms): 283 s on 16 vCPUs (Intel Xeon)."]}